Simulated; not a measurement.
{"step": "SiICH2CHCH2* → CH2CHCH2* + SiI*", "face": "CoSi₂(111)", "about": "Part of a network of reactions for the thermal atomic layer deposition of CoSi2 on itself. The slab was cut from the crystal at rev-vdW-DF2's lattice (a = 5.349 Å), and is 10.7 Å thick, with its lowest 50% of atoms held and Si outermost. In rev-vdW-DF2 it had the lowest surface energy of 18 endings of 9 low-index faces that aren't polar, each in its smallest cell, at chemical potentials midway between those of the film's equilibria with its two neighbouring solids. In rev-vdW-DF2's tests of this slab with Cl, CO and an adatom, a finer k-mesh than the energies' moved an energy of adsorption by up to 0.02 eV (1.6%), a wider cell (where the site was the same) by 0.01 eV (1.2%), and more held layers by 0.09 eV (7.5%), where the percentages are of those energies' mean size.", "method": "Plane-wave PAW DFT in our DFT code. rev-vdW-DF2 made the structures and vibrations, from starts that learned potentials proposed, and r²SCAN+rVV10, optB88-vdW and RPBE are single points on those structures. optB88-vdW is close kin to rev-vdW-DF2, so their agreement shows little, and RPBE has no dispersion, so it binds large fragments too weakly. A star marks what is adsorbed. Each fragment is alone in its cell on a clean face, where a film that grows is crowded and rough. Energies are electronic, with no zero-point energy unless they say so. The slab is Co36Si72, with its lowest 54 atoms held, in a cell of 1.12 nm² by 27.5 Å, with a dipole correction. Its k-mesh is 2×2 shifted for structures and 3×3 shifted for energies, which are extrapolated from a Gaussian smearing of 0.2 eV. Each energy had a search for lower electronic states. rev-vdW-DF2's also tested for a magnet, and the other methods have spin only where it found one. Wavenumbers are with the slab held still, so by the reduced mass the stretch of a bond to one of its atoms is too low, by up to about half where that atom is much the lighter. Reactants and products are each at their lowest found, and apart, from runs that aren't among those timed here. Atoms count as bonded within 1.22 times the sum of their covalent radii plus 0.1 Å, and hollows of different stacking aren't told apart.", "search": "The learned potential PET-MAD began 18 scans and 40 guesses with the bonds half made, and refined the lowest, which it also tried at 24 other places. Another learned potential climbed from 32 copies of the lowest tops. DFT tried 2 of the lowest paths, and a lower one may exist. Moves between sites and conformers are taken to be faster than the step. One calculator jumped between all these structures, which is the likely cause of any warning on its trajectory's energy.", "known_errors": ["Against 15 barriers of small molecules on Ru, Rh, Ir and NiAl, derived from measurements (three are those of functionals that match molecular beams, one of them RPBE), the mean absolute error was 0.41 eV (46% of the mean size) in rev-vdW-DF2, 0.50 (55%) in r²SCAN+rVV10, 0.35 (39%) in optB88-vdW and 0.16 (18%) in RPBE. On average rev-vdW-DF2 put the 7 from the gas 0.56 eV (77%) too low, the 5 splittings on the surface 0.29 eV (31%) too low and the 3 recombinations 0.28 eV (22%) too high. In rev-vdW-DF2, 29 differences between them of over 0.2 eV (0.87 on average) were 58% off, and 86% had the right sign. So rev-vdW-DF2 missed our pass mark (0.2 eV and 25%, with differences under 50% off and 85% right in sign). RPBE met it. Trends between faces are barely tested. No measured case had a halogen, a precursor or a large ligand, or was on Mo or a silicide.", "A random 162 steps were searched again on PET-MAD alone, about three times as hard and from another seed. In rev-vdW-DF2 its top was over 0.1 eV lower (about 14% of a typical barrier) in 24, and that much higher in 11. Only 10 of the lower ones were converged saddles that lead to the products, and those were at most 0.5 eV lower.", "As a test of the program alone, VASP made r²SCAN+rVV10 single points on the same structures for 1099 steps of smaller fragments without spin. Its barriers differed from our DFT code's by a mean 0.004 eV (0.6% of their mean size), and by at most 0.03."], "outcome": "The top is a saddle that was converged on DFT's forces, with a negative curvature along its mode. DFT relaxations from its two sides gave the structures before and after it. Those could stop at 0.05 eV/Å, so either may be a shelf and no true minimum.", "top_above_the_reactants_eV": {"r²SCAN+rVV10": 1.32, "optB88-vdW": 1.2, "RPBE": 1.17}, "reaction_energy_eV": {"rev-vdW-DF2": 0.05, "r²SCAN+rVV10": -0.21, "optB88-vdW": 0.22, "RPBE": -0.21, "range": "0.43 eV, 249% of their mean size (0.43 eV without RPBE)", "signs": "differ"}, "rates": {"about": "By transition-state theory, at kT/h over the highest in free energy of the top and the two sides, with no tunnelling, diffusion or count of equivalent paths. Where two fragments meet, a constant is per site, and is to be multiplied by both coverages. The adsorbate's atoms vibrate harmonically on a rigid slab, with imaginary modes and those under 50 cm⁻¹ raised to that, which understates the entropy of what is loosely bound.", "°C": [200, 300, 400], "forward": {"rev-vdW-DF2_zero_point_change_to_the_top_eV": -0.05, "rev-vdW-DF2_prefactor_over_the_top_at_300_°C_per_s": "1.2e+13", "log10_rate_constant_per_s": {"rev-vdW-DF2": [0.9, 3.1, 4.6], "r²SCAN+rVV10": [-0.6, 1.9, 3.6], "optB88-vdW": [0.7, 2.9, 4.5], "RPBE": [1.1, 3.2, 4.7], "range": [1.7, 1.3, 1.1], "range_without_RPBE": [1.5, 1.2, 1.0]}}, "backward": {"rev-vdW-DF2_zero_point_change_to_the_top_eV": -0.05, "rev-vdW-DF2_prefactor_over_the_top_at_300_°C_per_s": "5.9e+12", "log10_rate_constant_per_s": {"rev-vdW-DF2": [1.3, 3.4, 4.8], "r²SCAN+rVV10": [-3.0, -0.2, 1.7], "optB88-vdW": [2.8, 4.6, 5.8], "RPBE": [-1.3, 1.2, 2.9], "range": [5.8, 4.8, 4.1], "range_without_RPBE": [5.8, 4.8, 4.1]}}}, "in_rev-vdW-DF2": {"apart": {"SiICH2CHCH2*": "C to 1 Co and 1 Si; C to 1 Si; Si to 1 Co and 1 Si", "CH2CHCH2*": "C to 1 Co and 1 Si; C to 1 Co; C to 1 Si", "SiI*": "Si to 3 Co and 4 Si"}, "along_the_path": {"before": {"eV_against_the_top_on_the_structures_mesh": -1.14, "parting_C6–Si9_Å": 1.91, "bonded": "C to 1 Si (×2); Si to 1 Co and 1 Si"}, "top": {"eV_against_the_top_on_the_structures_mesh": 0.0, "parting_C6–Si9_Å": 2.51, "bonded": "C to 1 Si (×2); C to 1 Co; Si to 1 Co and 2 Si"}, "after": {"eV_against_the_top_on_the_structures_mesh": -0.17, "parting_C6–Si9_Å": 3.23, "bonded": "C to 1 Si (×2); C to 1 Co; Si to 1 Co and 3 Si"}}, "at_the_top": {"bonds_to_the_slab_Å": {"C1–Si(s)": [1.91], "C4–Co(s)": [2.14], "C6–Si(s)": [2.09], "Si9–Co(s)": [2.19], "Si9–Si(s)": [2.41, 2.53]}, "own_bonds_Å": {"C1–C4": 1.52, "C4–C6": 1.51, "Si9–I10": 2.51}, "bader_charge_e": -1.02, "bader_charges_e": {"C1": -0.62, "C4": -0.14, "C6": -0.55, "Si9": 0.56, "I10": -0.4}, "work_function_eV": {"clean": 5.15, "with_it": 4.62}, "d_band_centre_of_the_bonded_atoms_when_clean_eV": -1.26, "largest_move_of_a_slab_atom_Å": 0.14, "wavenumbers_cm-1": "176i 19 33 81 103 151 159 254 336 370 402 439 566 572 659 809 949 981 1045 1066 1088 1124 1229 1359 1370 2884 2886 2937 2947 3008", "structure_Å": "C1 0.00 0.00 1.85; H2 0.73 0.59 2.43; H3 -0.16 -0.97 2.36; C4 -1.29 0.76 1.57; H5 -1.23 1.78 2.00; C6 -2.57 0.11 2.04; H7 -3.37 0.84 2.27; H8 -2.45 -0.49 2.96; Si9 -2.92 -2.31 1.46; I10 -4.47 -2.79 3.37; Si(s) 0.56 -0.23 0.04; Co(s) -1.42 0.93 -0.55; Si(s) -3.32 -0.20 0.12; Co(s) -3.36 -2.37 -0.68; Si(s) -1.32 -3.48 0.10"}}, "run_times": ["a search for a fragment's poses with the learned potential PET-MAD (118 atoms): 1,161 s on 16 vCPUs (AMD EPYC).", "a search for a step's saddles with the learned potential PET-MAD (118 atoms): 1,213 s on 16 vCPUs (AMD EPYC).", "rev-vdW-DF2 search for a saddle and its ends in our DFT code, with the learned potential PET-MAD choosing the steps, 2 runs (118 atoms): 267 to 1,602 s each on 16 vCPUs (AMD EPYC).", "rev-vdW-DF2 relaxation of a slab in our DFT code (108 atoms): 32 s on 16 vCPUs (AMD EPYC).", "rev-vdW-DF2 single point on a slab in our DFT code, with a search for lower electronic states, 3 runs (108 to 118 atoms): 19 to 317 s each on 16 vCPUs (AMD EPYC).", "r²SCAN+rVV10 single point on a slab in our DFT code, with a search for lower electronic states, 2 runs (108 to 118 atoms): 115 to 219 s each on 16 vCPUs (AMD EPYC).", "optB88-vdW single point on a slab in our DFT code, with a search for lower electronic states, 2 runs (108 to 118 atoms): 45 to 82 s each on 16 vCPUs (AMD EPYC).", "RPBE single point on a slab in our DFT code, with a search for lower electronic states, 2 runs (108 to 118 atoms): 34 to 59 s each on 16 vCPUs (AMD EPYC).", "searches for saddles and their ends with a learned potential, and not DFT (118 atoms): 19 s on one shared H100.", "rev-vdW-DF2 force constants of an adsorbate by finite differences in our DFT code, 2 runs (118 atoms): 426 to 474 s each on 16 vCPUs (AMD EPYC)."]}